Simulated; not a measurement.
{"formula": "Rb2GeS3", "space_group": "C2/m", "property": "relaxed structure and formation energy", "method": {"name": "r²SCAN+rVV10", "program": "dft", "known_error": "On compounds with a large volume per atom in our tests, it missed measured formation enthalpies by 0.06 eV per atom and volumes by 1.7% on average. Its competing phases and elements may have used one too. Put on one zero, their energies agreed within 0.13 meV per atom in nine of ten, but about one magnetic run in fifty ended in another state."}, "notes": ["A learned potential took the relaxation's first steps, and DFT finished it. No distortion of lower symmetry was looked for, except any that an order of spins or orbitals brings, so the crystal may be unstable against one.", "The hull is built from a list of measured and predicted phases of these elements, in the same method. Most of those were relaxed by a learned potential and then loosely by DFT, which in a few left the potential's cell as it was.", "A label such as Rb1 counts that element's sites, in the structure's order.", "The formation energy is relative to bcc Rb, diamond Ge and orthorhombic S₈.", "The gap in r²SCAN+rVV10 is typically 20 to 30% too narrow, by our tests."], "caution": "Some of these results are doubtful; see the notes after them.", "structure": {"cell": {"a": 13.328, "b": 6.864, "c": 9.581, "beta": 124.89}, "sites": [["Rb", "4i", 0.082, 0, 0.3626], ["Rb", "4i", 0.3059, 0, 0.1844], ["Ge", "4i", 0.3804, 0, 0.8144], ["S", "4g", 0, 0.2552, 0], ["S", "4i", 0.2035, 0, 0.7739], ["S", "4i", 0.3873, 0, 0.5949]], "relaxed_in": "r²SCAN+rVV10", "before_relaxation": {"source": "a measured one from the Crystallography Open Database", "space_group": "C2/m", "cell": {"a": 13.43, "b": 6.898, "c": 9.628, "beta": 125.11}, "sites": [["Rb", "4i", 0.0812, 0, 0.3629], ["Rb", "4i", 0.3084, 0, 0.1861], ["Ge", "4i", 0.3807, 0, 0.8159], ["S", "4g", 0, 0.2574, 0], ["S", "4i", 0.2057, 0, 0.7754], ["S", "4i", 0.3862, 0, 0.5969]]}}, "values": {"formation_energy_eV_per_atom": -1.125, "energy_above_hull_meV_per_atom": 0, "cohesive_energy_eV_per_atom": 3.62, "band_gap_eV": 2.63, "gap_is_direct": false, "least_direct_gap_eV": 2.72, "density_g_per_cm3": 3.14, "volume_Å3_per_atom": 29.96, "magnetic_order": "none", "dimensions_of_bonding": 3, "is_polar": false, "nearest_neighbours_Å": {"Ge–S": 2.16, "Rb–S": 3.24}, "neighbours": {"Rb1": "7 S at 3.24 to 3.46 Å", "Rb2": "7 S at 3.34 to 3.82 Å [2 more S at 4.23 Å]", "Ge": "4 S (2 at 2.16 and 2 at 2.30 Å) [GeS₄ tetrahedron, angles 94 to 118°]", "S1": "2 Ge at 2.30 Å (86° apart) and 4 Rb (2 at 3.46 and 2 at 3.82 Å)", "S2": "1 Ge at 2.16 Å and 5 Rb at 3.24 to 3.47 Å", "S3": "1 Ge at 2.16 Å and 5 Rb at 3.34 to 3.45 Å"}, "shortest_distances_of_other_pairs_Å": {"Ge–Ge": 3.14, "Rb–Ge": 3.85}, "lowest_mixture_of_other_formulas": [{"formula": "Rb6Ge2S7", "space_group": "P2_12_12_1", "share_of_atoms": 0.625, "formation_energy_eV_per_atom": -1.202, "structure_is_by_analogy": true}, {"formula": "Rb2Ge2S5", "space_group": "C2/c", "share_of_atoms": 0.375, "formation_energy_eV_per_atom": -0.922, "structure_is_from": "the Materials Project"}], "energy_above_that_mixture_meV_per_atom": -28}, "measured": ["Measured at 296 K: a = 13.430 Å, b = 6.898 Å, c = 9.628 Å and β = 125.11° (Preishuber-Pflügl and Klepp, Zeitschrift für Kristallographie - New Crystal Structures 218, 387, 2003; COD 8100500). The relaxed volume is 1.5% smaller. In the measured cell, the relaxed fractional coordinates put every atom within 0.03 Å of its measured place.", "Measured: volume 30.40 Å³/atom (296 K, diffraction)."], "notes_on_the_results": {"notes": ["Through its 4 S, Ge shares an edge with 1 Ge. That count leaves out Rb.", "Learned potentials relaxed some other structures of this formula and put them higher, and DFT didn't calculate them, so one may still be lower. The nearest is in space group P2_1/c, and is estimated to lie about 40 meV per atom higher.", "The relaxed crystal is itself among the listed phases, one from the Materials Project, and the Materials Project or the COD lists a sample in its space group.", "No moments survive from a start with parallel spins.", "The band gap is indirect, from Γ to the zone-boundary point k = (1, 0, −0.5). The least direct gap lies at the zone-boundary point k = (1, 0, −0.5). Here k is in the reciprocal axes of the conventional cell."]}, "run_times": {"relaxation_and_ground_state": ["r²SCAN+rVV10 single point (12 atoms, 30 k-points, spin-polarised): 19 s on 4 vCPUs (AMD EPYC).", "r²SCAN+rVV10 single point (12 atoms, 108 k-points): 7 s on 16 vCPUs (AMD EPYC).", "r²SCAN+rVV10 relaxation (12 atoms, 30 k-points, 6 steps): 8 s on 16 vCPUs (AMD EPYC).", "r²SCAN+rVV10 single point with band energies (12 atoms, 30 k-points, bands at 69 k-points): 8 s on 16 vCPUs (AMD EPYC).", "r²SCAN+rVV10 single point with band energies (12 atoms, 30 k-points, bands at 17 k-points): 11 s on 4 vCPUs (AMD EPYC).", "Together these used 8.1 vCPU-minutes."]}}